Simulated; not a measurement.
{"formula": "GaAl4P5", "space_group": "Imm2", "property": "point defect", "of": {"defect": "interstitial P"}, "method": {"name": "HSE06 supercell at one k-point, with the atoms held where r²SCAN left them after a search in PBEsol, and corrected for its size", "program": "VASP 6.6.1, with our DFT code for the band gap and the permittivities, and pydefect 0.10.1 for the correction", "known_error": "This sort of defect wasn't checked systematically, but donors' levels deeper than 0.1 eV were 0.3 eV from measured ones on average, and anion vacancies' 0.5 eV."}, "notes": ["Only its likeliest places were calculated, so a lower one may have been missed. Only the nearest neighbours are listed, so longer bonds may be left out.", "The remaining notes are on the crystal's structure and ground state.", "The gap in r²SCAN is typically 20 to 30% too narrow, by our tests."], "values": {"host_band_gap_eV": 2.27, "stable_charges": [1, -1], "further_charges_may_be_stable": true, "transition_levels": [{"charges": "+1/-1", "above_valence_band_eV": 1.32, "below_conduction_band_eV": 0.96}]}, "structure": {"cell": {"a": 3.873, "b": 19.354, "c": 5.471}, "sites": [["Ga", "2a", 0, 0, 0], ["Al", "4d", 0, 0.1998, 0.0002], ["Al", "4d", 0, 0.4002, 0], ["P", "2b", 0, 0.5, 0.7497], ["P", "4d", 0, 0.0999, 0.7497], ["P", "4d", 0, 0.3, 0.7502]], "relaxed_in": "r²SCAN", "starting_structure": "a guess, made by putting other elements into another crystal's structure, and relaxing or resizing it with learned potentials"}, "ground_state": {"method": "r²SCAN", "program": "our DFT code", "energy_above_hull_meV_per_atom": 2, "magnetic_order": "none"}, "notes_on_the_results": {"notes": ["Charges from +3 to −3 were calculated, in a supercell of 50 atoms whose images lie 9.5 Å apart. There, at one mean-value k-point, away from Γ, VASP relaxed 24 defect structures with PBEsol, and then, with r²SCAN, the best at each charge that the defect held. A relaxation stops, often at its first step in the second functional, once it is predicted to gain under 4 meV more in the first or 8 meV in the second, and that gain is counted. One that runs out of steps may have up to 50 meV left. The size correction (after Kumagai and Oba) uses a static permittivity of 9.9.", "VASP then ran HSE06 on five of the defect's structures and on the perfect cell, with the atoms held. Those are the states that were stable in r²SCAN or might become so, and the hybrid hasn't tested any other charge. The valence-band top is the perfect cell's highest level, moved by r²SCAN's step from its k-point to the true top, and the gap of 2.3 eV is HSE06's by our DFT code.", "As the Fermi level rises through the gap, the defect's charge goes from +1 to −1. (+1/−1) lies 1.32 eV above the valence-band top and 0.96 eV below the conduction-band bottom. It takes more than one electron at once, but there the charge 0 lies 0.04 eV higher, so near that a negative U isn't shown.", "Counting from the valence-band top, the study from r²SCAN's energies, in the same gap, has (+1/0) at 1.27 eV; (0/−1) at 1.33 eV.", "At a charge of −1, it has 1 P at 2.17 Å and 3 Al at 2.24 to 2.44 Å, and one P atom has moved 1.1 Å away from it. At a charge of +1, it has 2 P at 2.21 Å and 1 Al at 2.23 Å, and one Al atom has moved 1.0 Å away from it."]}, "run_times": {"this_property": ["Our DFT code, r²SCAN single point (10 atoms, 48 k-points): 7 s on 4 vCPUs (AMD EPYC).", "Our DFT code, HSE06 single point with band energies (10 atoms, 64 k-points, bands at 2 k-points): 63 s on 16 vCPUs (AMD EPYC).", "Our DFT code, r²SCAN single point with band energies (10 atoms, 144 k-points, bands at 4 k-points): 11 s on 4 vCPUs (AMD EPYC).", "Our DFT code, r²SCAN DFPT Γ-point phonons, permittivity and Born charges with their ground state (10 atoms, 80 k-points, further k-points of its own for the field's response): 35 s on 16 vCPUs (AMD EPYC).", "pydefect, finite-size charge corrections, 32 runs: 2 to 3 s each on 4 vCPUs, summing to 66 s.", "Its runs, timed or not, include those on the perfect crystal, and the semilocal search for the defect's structures."]}}